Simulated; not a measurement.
{"molecule": "Cr(OH)2", "what": "How dihydroxochromium ionises, takes up an electron and breaks into ions, in the gas", "formula": "H2CrO2", "ligands": {"OH": "hydroxo"}, "about": "Each species is calculated as one molecule in vacuum, in its lowest form found. Molecules are chosen to fill series, and some have never been made.", "series": ["The ions of M(OH)2, in the gas", "The ions of CrX2, in the gas", "The ions of CrOₙ(OH)2, in the gas", "The ions of CrCp₂₋ₙ(OH)ₙ, in the gas", "Ions by the loss of OH from M(OH)2, in the gas", "Ions by the loss of X from CrX2, in the gas", "Ions by the loss of OH from CrOₙ(OH)2, in the gas"], "method": {"program": "PySCF 2.15.1, with density fitting. Our own code converges most of its orbitals, by direct minimisation, moves the atoms, and does some of its sums in a faster order.", "structures": "Relaxed in ωB97X-D3(BJ) and def2-TZVP (def2-SVP on C and H past 12 atoms), with core potentials beyond Kr, and with diffuse s and p functions for an anion. Differences of its forces gave the harmonic vibrations. Hirshfeld's charges and spins rest on spherical, spin-restricted Hartree–Fock atoms in their ground configurations, with fractional fillings.", "search": "A neutral's shapes, conformers and spins were searched with the learned potential OrbMol-v2, and then with DFT. Each ion was relaxed in its likely spins, first in def2-SVP, from the neutral's structure, from forms that the potential proposed and, with up to 8 atoms, from stretched and bent ones. It's the lowest form that any start reached, even if its bonds changed. Other isomers weren't searched for, and may lie lower.", "energies": "Differences of single points on those structures, with all electrons and scalar relativity (X2C), in x2c-TZVPPall with diffuse s, p and d functions (on H, x2c-TZVPall with a diffuse s). Each electronic state is the lowest found in ωB97X-D3(BJ), and the other methods start from it. Open shells are unrestricted, and so is a singlet where that was found to lower it. The main method is ωB97M-V, whose VV10 term is added after convergence, and B2GP-PLYP is a double hybrid. Each species has the spin that is lowest in ωB97M-V, unless all three other functionals put another lower. PBE0, and r²SCAN more so, tend to spread a hole or an extra electron too widely, which makes such ions too stable. An anion counts only if it holds its electron, in ωB97M-V and at its own structure, since the energy of one that doesn't depends on the basis.", "CCSD(T)": "On BHandHLYP's determinant of the same state, in x2c-QZVPPall with diffuse s to f functions (on H, x2c-TZVPPall with diffuse s and p). The empty orbitals are cut to the natural ones with fillings over about 10⁻⁴, and MP2 adds the rest. The valence is correlated, with the outer core of groups 1 to 12 and the filled d shell of groups 13 and 14. It isn't extrapolated to a complete basis.", "shared_terms": "Every method's value includes the same spin–orbit shift, from two-component X2C with Boettger's screening, in a split-valence basis, with 30% exact and 70% non-collinear Slater exchange, whose spin part is scaled where a transition metal's spin would otherwise change. In tests that scaling itself lowered a state by up to 0.14 eV (2% of an ionisation energy), and which states had it isn't recorded. The shift can also miss much of a degenerate level's lowering, which matters most in small radicals of heavy metals. Adiabatic values and thresholds are for 0 K, with the same unscaled zero-point energies. Vertical ones have none. An affinity is positive where the anion lies below the neutral.", "neutrals_whose_search_was_refined_in_PBE0-D3(BJ)_in_dft": ["OH"]}, "checks_against_measurements": ["On 24 measured vertical ionisation energies of transition metals' compounds (d⁰ and d¹⁰ halides and oxides, metallocenes and two carbonyls), ωB97M-V is off by a mean of 0.22 eV (2.3%), which passes the limit of 5% that was set beforehand, as do its trends. It had no case like this one, so this counts as unchecked.", "On 23 measured adiabatic ionisation energies of transition metals' compounds (small oxides, carbonyls, Cp compounds and three monofluorides), ωB97M-V is off by a mean of 0.22 eV (2.9%), which passes the limit of 5% that was set beforehand, as do its trends. It had no case like this one, so this counts as unchecked.", "On 36 measured adiabatic electron affinities of transition metals' compounds (mostly oxides and carbonyls, with only two halides), ωB97M-V is off by a mean of 0.20 eV (9.8%), which passes the limit of 12% that was set beforehand, as do its trends. It had no case like this one, so this counts as unchecked.", "On 14 measured vertical detachment energies (two thirds of them of metal halides' closed-shell anions), ωB97M-V is off by a mean of 0.13 eV (2.7%), but that is too few to judge. It gave no value for 1 more. Its mean signed error is -2.0%, and its largest is 0.22 eV. Its differences between related molecules are 17% off, and 5 of the 5 that are clearly not zero have the right sign. The other methods' mean errors are PBE0-D3(BJ) 11.1% on 14, r²SCAN-D4 15.0% on 14, B2GP-PLYP-D3(BJ) 5.4% on 14, CCSD(T) 1.2% on 14.", "On 16 measured thresholds of dissociative ionisation (of halomethanes, three hydrides and three carbonyls), ωB97M-V is off by a mean of 0.25 eV (2.1%), which passes the limit of 3% that was set beforehand, as do its trends. It had no case like this one, so this counts as unchecked.", "Vertical affinities and the other thresholds have no check of their own."], "check_of_the_search": "120 of these molecules, of up to 25 atoms, were drawn at random and calculated again from other starts, with twice the search. Of 63 main-group ones, 59 kept their ionisation energies and adiabatic affinity within 0.05 eV (about 0.5% of an ionisation energy), and in 1 a value changed by over 0.2 eV or only one search found the ion. Of 57 with a transition metal, 54 kept their ionisation energies and adiabatic affinity within 0.05 eV (about 0.5% of an ionisation energy), and in none a value changed by over 0.2 eV or only one search found the ion.", "check_in_a_second_code": "Psi4 1.11 repeated ωB97M-V's single points for 56 small molecules drawn at random, from its own first guess and with no search for the electronic state. Of 99 adiabatic ionisation energies and affinities, 88 agree within 0.02 eV (about 0.2% of an ionisation energy, or 1% of an affinity), and 9 differ by over 0.1 eV. In 8 of those Psi4's total energies are the higher, as they would be if it stopped in a higher state. The median difference is 0.3 meV. ", "doubts": ["Some of these results are doubtful; see the notes after them."], "ionisation": {"vertical_ionisation_energy": {"eV": {"ωB97M-V": 8.56, "PBE0-D3(BJ)": 8.52, "r²SCAN-D4": 8.31, "B2GP-PLYP-D3(BJ)": 8.53, "CCSD(T)": 8.59}, "agreement": "They agree on its sign, and span 0.28 eV (3% of ωB97M-V's).", "of_which_eV": {"spin–orbit": 0.0}}, "adiabatic_ionisation_energy": {"eV": {"ωB97M-V": 8.1, "PBE0-D3(BJ)": 8.05, "r²SCAN-D4": 7.82, "B2GP-PLYP-D3(BJ)": 8.04, "CCSD(T)": 8.0}, "agreement": "They agree on its sign, and span 0.28 eV (3% of ωB97M-V's).", "of_which_eV": {"zero-point": 0.02, "spin–orbit": 0.0}}, "the_ion's_relaxation_from_the_neutral's_structure_in_ωB97M-V_eV": -0.49, "the_orbital_that_is_emptied_in_ωB97M-V": {"percent_on": {"Cr 3d": 53, "Cr 4s": 22, "O 2p": 20, "beyond the free atoms' filled and partly filled shells": 5}, "rms_radius_Å": 1.4, "without_that_electron_it_is_a": "quartet"}}, "attachment": {"vertical_electron_affinity": {"eV": {"ωB97M-V": 0.49, "PBE0-D3(BJ)": 0.32, "r²SCAN-D4": 0.29, "B2GP-PLYP-D3(BJ)": 0.29, "CCSD(T)": 0.43}, "agreement": "They agree on its sign, and span 0.20 eV (41% of ωB97M-V's).", "of_which_eV": {"spin–orbit": 0.0}}, "adiabatic_electron_affinity": {"eV": {"ωB97M-V": 0.83, "PBE0-D3(BJ)": 0.9, "r²SCAN-D4": 0.84, "B2GP-PLYP-D3(BJ)": 0.88, "CCSD(T)": 0.86}, "agreement": "They agree on its sign, and span 0.07 eV (8% of ωB97M-V's).", "of_which_eV": {"zero-point": 0.06, "spin–orbit": 0.0}}, "anion's_vertical_detachment_energy": {"eV": {"ωB97M-V": 1.23, "PBE0-D3(BJ)": 1.33, "r²SCAN-D4": 1.26, "B2GP-PLYP-D3(BJ)": 1.27, "CCSD(T)": 1.29}, "agreement": "They agree on its sign, and span 0.10 eV (8% of ωB97M-V's).", "of_which_eV": {"spin–orbit": 0.0}}, "the_ion's_relaxation_from_the_neutral's_structure_in_ωB97M-V_eV": -0.28, "the_extra_electron's_orbital_in_the_relaxed_anion_in_ωB97M-V": {"percent_on": {"Cr 3d": 75, "O 2p": 20, "beyond the free atoms' filled and partly filled shells": 5}, "rms_radius_Å": 1.2, "without_that_electron_it_is_a": "quintet"}}, "breaking": {"a_threshold_is": "The least energy that an electron has to bring, for two parts at rest in their lowest forms. An ion can appear later than that, since no barrier or rate of breaking is calculated, and attachment happens only at the molecule's resonances, which aren't calculated either. A negative threshold means that the step gives out energy. To break a bond into neutrals or an ion pair, an electron usually has to excite the molecule first, which can take several eV more than the energy given. Only the breaks that are listed were calculated, and another, such as one within a ligand or the loss of H2 or HX, may need less.", "breaks": [{"parts": [{"species": "Cr(OH)", "name": "hydroxochromium", "spins": {"Cr(OH)": "sextet", "Cr(OH)⁺": "quintet", "Cr(OH)⁻": "quintet"}, "in_ωB97M-V_eV": {"adiabatic ionisation energy": 7.49, "adiabatic electron affinity": 0.75}}, {"species": "OH", "name": "hydroxyl radical", "spins": {"OH": "doublet", "OH⁺": "triplet", "OH⁻": "singlet"}, "in_ωB97M-V_eV": {"adiabatic ionisation energy": 12.98, "adiabatic electron affinity": 1.7}}], "thresholds": [{"bond dissociation energy at 0 K": "Cr(OH)2 → Cr(OH) + OH", "eV": {"ωB97M-V": 4.1, "PBE0-D3(BJ)": 3.97, "r²SCAN-D4": 4.04, "B2GP-PLYP-D3(BJ)": 4.18, "CCSD(T)": 4.31}, "agreement": "They agree on its sign, and span 0.34 eV (8% of ωB97M-V's).", "of_which_eV": {"zero-point": -0.14, "spin–orbit": 0.0}}, {"dissociative ionisation": "e⁻ + Cr(OH)2 → Cr(OH)⁺ + OH + 2 e⁻", "eV": {"ωB97M-V": 11.59, "PBE0-D3(BJ)": 11.64, "r²SCAN-D4": 11.88, "B2GP-PLYP-D3(BJ)": 11.65, "CCSD(T)": 11.86}, "agreement": "They agree on its sign, and span 0.29 eV (3% of ωB97M-V's).", "of_which_eV": {"zero-point": -0.13, "spin–orbit": 0.0}, "dissociation_energy_of_Cr(OH)2⁺_into_these_in_ωB97M-V_eV": 3.49}, {"dissociative ionisation": "e⁻ + Cr(OH)2 → Cr(OH) + OH⁺ + 2 e⁻", "eV": {"ωB97M-V": 17.08, "PBE0-D3(BJ)": 16.93, "r²SCAN-D4": 17.04, "B2GP-PLYP-D3(BJ)": 17.11, "CCSD(T)": 17.24}, "agreement": "They agree on its sign, and span 0.31 eV (2% of ωB97M-V's).", "of_which_eV": {"zero-point": -0.18, "spin–orbit": 0.0}, "dissociation_energy_of_Cr(OH)2⁺_into_these_in_ωB97M-V_eV": 8.97}, {"dissociative attachment": "e⁻ + Cr(OH)2 → Cr(OH)⁻ + OH", "eV": {"ωB97M-V": 3.35, "PBE0-D3(BJ)": 3.4, "r²SCAN-D4": 3.52, "B2GP-PLYP-D3(BJ)": 3.49, "CCSD(T)": 3.51}, "agreement": "They agree on its sign, and span 0.17 eV (5% of ωB97M-V's).", "of_which_eV": {"zero-point": -0.15, "spin–orbit": 0.0}, "dissociation_energy_of_Cr(OH)2⁻_into_these_in_ωB97M-V_eV": 4.18}, {"dissociative attachment": "e⁻ + Cr(OH)2 → Cr(OH) + OH⁻", "eV": {"ωB97M-V": 2.39, "PBE0-D3(BJ)": 2.4, "r²SCAN-D4": 2.43, "B2GP-PLYP-D3(BJ)": 2.45, "CCSD(T)": 2.53}, "agreement": "They agree on its sign, and span 0.14 eV (6% of ωB97M-V's).", "of_which_eV": {"zero-point": -0.13, "spin–orbit": 0.0}, "dissociation_energy_of_Cr(OH)2⁻_into_these_in_ωB97M-V_eV": 3.23}, {"ion pair": "e⁻ + Cr(OH)2 → Cr(OH)⁺ + OH⁻ + e⁻", "eV": {"ωB97M-V": 9.89, "PBE0-D3(BJ)": 10.06, "r²SCAN-D4": 10.27, "B2GP-PLYP-D3(BJ)": 9.91, "CCSD(T)": 10.08}, "agreement": "They agree on its sign, and span 0.38 eV (4% of ωB97M-V's).", "of_which_eV": {"zero-point": -0.13, "spin–orbit": 0.0}}]}], "notes": ["In ωB97M-V the lowest dissociative ionisation here is e⁻ + Cr(OH)2 → Cr(OH)⁺ + OH + 2 e⁻, at 11.59 eV. It's the lowest in the other methods too.", "In ωB97M-V the lowest dissociative attachment here is e⁻ + Cr(OH)2 → Cr(OH) + OH⁻, at 2.39 eV. It's the lowest in the other methods too."]}, "structures": [{"species": "Cr(OH)2", "spin": "quintet", "⟨S²⟩_in_ωB97M-V": 6.02, "spins_relaxed": ["singlet", "triplet", "quintet"], "starts_relaxed": {"by the learned potential": 46, "by DFT": 15}, "in_ωB97X-D3(BJ)": {"parts": [{"part": "Cr", "count": 1, "Hirshfeld_charge_e": 0.59, "Hirshfeld_spin": 3.9}, {"part": "OH", "count": 2, "distances_Å": {"Cr–O": 1.811}, "Hirshfeld_charge_e": -0.3, "Hirshfeld_spin": 0.05}], "angles_degrees": {"O–Cr–O": [147]}, "zero_point_energy_eV": 0.689, "harmonic_wavenumbers_cm⁻¹": "104 301 394 490 571 641 743 3932 3934", "atoms_Å": "Cr 0.000 0.000 0.000; O 1.279 1.253 -0.266; H 2.184 1.281 0.046; O -0.604 -1.666 -0.370; H -0.978 -2.017 -1.179"}}, {"species": "Cr(OH)2⁺", "spin": "quartet", "⟨S²⟩_in_ωB97M-V": 3.8, "spins_relaxed": ["doublet", "quartet", "sextet"], "starts_relaxed": {"by the learned potential": 30, "by DFT": 7}, "in_ωB97X-D3(BJ)": {"parts": [{"part": "Cr", "count": 1, "Hirshfeld_charge_e": 1.06, "Hirshfeld_spin": 3.06}, {"part": "OH", "count": 2, "distances_Å": {"Cr–O": 1.69}, "Hirshfeld_charge_e": -0.03, "Hirshfeld_spin": -0.03}], "angles_degrees": {"O–Cr–O": [144]}, "zero_point_energy_eV": 0.713, "harmonic_wavenumbers_cm⁻¹": "126 208 508 626 655 817 932 3810 3826", "atoms_Å": "Cr 0.000 0.000 0.000; O 1.398 0.948 0.066; H 2.244 1.235 -0.304; O -0.669 -1.403 -0.665; H -0.577 -2.275 -1.072"}}, {"species": "Cr(OH)2⁻", "spin": "sextet", "⟨S²⟩_in_ωB97M-V": 8.76, "spins_relaxed": ["doublet", "quartet", "sextet"], "electronic_energies_of_other_low_spins_over_this_one_eV": {"quartet": {"ωB97M-V": 0.15, "PBE0-D3(BJ)": 0.43, "r²SCAN-D4": 0.4, "B2GP-PLYP-D3(BJ)": 0.42}}, "starts_relaxed": {"by the learned potential": 48, "by DFT": 11}, "in_ωB97X-D3(BJ)": {"parts": [{"part": "Cr", "count": 1, "Hirshfeld_charge_e": 0.0, "Hirshfeld_spin": 4.79}, {"part": "OH", "count": 2, "distances_Å": {"Cr–O": 1.962}, "Hirshfeld_charge_e": -0.5, "Hirshfeld_spin": 0.11}], "angles_degrees": {"O–Cr–O": [164]}, "zero_point_energy_eV": 0.624, "harmonic_wavenumbers_cm⁻¹": "26i 111 128 468 490 538 542 3894 3895", "atoms_Å": "Cr 0.000 0.000 0.000; O 0.985 1.643 0.423; H 1.938 1.641 0.321; O -1.418 -1.318 -0.318; H -1.163 -2.213 -0.548"}}], "notes_on_the_results": {"doubts": ["In ωB97M-V, Cr(OH)2⁻ at the neutral's structure is a mixture of spins (⟨S²⟩ is 4.13, against 3.75 for a pure quartet), and no energy is corrected for that."]}, "run_times": ["search over shapes, conformers and spins, with the learned potential OrbMol-v2, 2 runs (3 to 5 atoms): 17 to 27 s each on 4 vCPUs (AMD EPYC).", "ωB97X-D3(BJ) relaxations of a neutral species, with its vibrations, and its single points in four functionals and with spin–orbit coupling, and its ions at that structure, its Hartree–Fock orbitals and its dipole in small fields, in PySCF, 3 runs (2 to 5 atoms): 21 to 767 s each on 4 vCPUs (AMD EPYC).", "CCSD(T) in a quadruple-zeta basis, in PySCF, 9 runs (3 to 5 atoms): 44 to 459 s each on 8 vCPUs (AMD EPYC).", "search over the ions' shapes, conformers and spins, with the learned potential OrbMol-v2, 2 runs (3 to 5 atoms): 15 to 33 s each on 4 vCPUs (AMD EPYC).", "ωB97X-D3(BJ) relaxations of a cation, with its vibrations, and its single points in four functionals and with spin–orbit coupling, in PySCF, 3 runs (2 to 5 atoms): 16 to 396 s each on 4 vCPUs (AMD EPYC).", "ωB97X-D3(BJ) relaxations of an anion, with its vibrations, and its single points in four functionals and with spin–orbit coupling, in PySCF, 3 runs (2 to 5 atoms): 16 to 513 s each on 4 vCPUs (AMD EPYC).", "CCSD(T) in a quadruple-zeta basis, in PySCF, 3 runs (2 atoms): 8 s each on 4 vCPUs (AMD EPYC)."]}